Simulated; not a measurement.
{"formula": "ReTeSCl4", "space_group": "I-4", "property": "effective masses", "method": {"name": "r²SCAN+rVV10 without spin–orbit coupling or phonons, as the bare bands' conductivity masses, averaged over each edge's carriers at 300 K", "program": "The DFT code and BoltzTraP2 26.3.1"}, "notes": ["A carrier's mass is the harmonic mean over directions.", "The distance to the next band is the least at one k-point, among the states within 0.1 eV of the edge.", "A density-of-states mass gives the effective density of states at 300 K, and can lie under the conductivity mass where a band isn't parabolic.", "Spin–orbit coupling on its heavy atoms can change the masses markedly.", "Spin–orbit coupling splits a degenerate valence top, and can make the holes' density-of-states mass lighter.", "Coordinates of k are in the reciprocal axes of the conventional cell.", "The remaining notes are on the crystal's structure and ground state.", "In a crystal of molecules, the gap in r²SCAN+rVV10 was typically 35 to 45% narrower than by G₀W₀ in our tests.", "With spin–orbit coupling a gap in r²SCAN+rVV10 is usually too narrow, so it needn't be nearer the real one than the gap without."], "caution": "Some of these results are doubtful; see the notes after them.", "values": {"electron_mass_mₑ": 14, "electron_masses_by_direction_mₑ": {"in the ab plane": 15, "along c": 12}, "electron_density_of_states_mass_mₑ": 7.2, "effective_density_of_conduction_states_at_300_K_per_cm3": 4.8e+20, "conduction_bottom_at": "Γ", "distance_to_the_next_conduction_band_eV": 0.0, "hole_mass_mₑ": 18, "hole_masses_by_direction_mₑ": {"in the ab plane": 16, "along c": 22}, "hole_density_of_states_mass_mₑ": 15, "effective_density_of_valence_states_at_300_K_per_cm3": 1.5e+21, "valence_top_at": "Γ", "distance_to_the_next_valence_band_eV": 0.0}, "structure": {"cell": {"a": 10.836, "c": 13}, "sites": [["Re", "8g", 0.0246, 0.1218, 0.0752], ["Te", "8g", 0.1892, 0.3006, 0.133], ["S", "8g", 0.0341, 0.1691, 0.9025], ["Cl", "8g", 0.0469, 0.1461, 0.2623], ["Cl", "8g", 0.0719, 0.6741, 0.0906], ["Cl", "8g", 0.1098, 0.7681, 0.5182], ["Cl", "8g", 0.13, 0.3073, 0.6796]], "relaxed_in": "r²SCAN+rVV10", "starting_structure": "a calculated one from the Materials Project"}, "ground_state": {"method": "r²SCAN+rVV10", "program": "dft", "energy_above_hull_meV_per_atom": 0, "magnetic_order": "none"}, "notes_on_the_results": {"notes": ["Two bands meet at the valence top, to within 5 meV.", "With spin–orbit coupling the conduction bottom is at a point near k = (0.17, 0, 0), so the electrons' masses may differ from these.", "With spin–orbit coupling the valence top is at a point near k = (0.17, 0, 0), so the holes' masses may differ from these.", "A check of the slopes at some points suggests that the interpolation makes the holes about 8% too heavy."], "on_the_method": {"known_error": "We have no test on crystals of molecules or on bands as narrow as its electrons' and holes', whose masses depend strongly on the functional, and whose real carriers often hop as small polarons."}}, "run_times": {"this_property": ["r²SCAN+rVV10 single point with band energies, 4 runs (28 atoms, 16 k-points): from 12 s (bands at 14 k-points) to 7.6 min (bands at 320 k-points) on 16 vCPUs (Intel Xeon), summing to 14 min.", "BoltzTraP2, band interpolation and Boltzmann transport (28 atoms, 15 bands, 73 irreducible k-points): 4 s on 4 vCPUs (Intel Xeon).", "Together these used 3.8 vCPU-hours."]}}